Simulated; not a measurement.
{"formula": "BaAg2Zn3", "space_group": "P6/mmm", "property": "optical response and colour of a metal", "method": {"name": "r²SCAN", "program": "dft", "known_error": "In our tests on 21 metals, its reflectance near 633 nm missed the measured one by 4 percentage points in the median, but by 19 to 28 in copper, TiN and AuAl₂, and in an earlier test by 38 in VN."}, "notes": ["The spectrum is that of independent particles, without local fields or spin–orbit coupling. The free electrons' damping isn't calculated, but taken as 0.1 eV. The transitions between bands are smeared by 0.1 eV, and their lifetimes, which would smooth peaks and dips, are left out.", "A reflectance is a flat surface's at normal incidence, and the colour is that of its mirror reflection in daylight. They and ε are means over polarisations. The film is free-standing and has that mean ε, and the sunlight is AM1.5G. The sphere is far smaller than the wavelength, and a value for a range is a mean over photon energy. The dip is the lowest clear local minimum from 390 to 750 nm, and its place is only rough.", "r²SCAN puts the filled d bands of Ag too high, so any transitions from them begin too low, in a true metal by some tenths of an eV.", "The lowest plasmon is taken as the first energy at which ε₁ rises through zero with an ε₂ under 2, or under 5 if that zero is sharp. The strongest peak of energy loss can lie far higher. Over 8 eV ε₁ often grazes zero, so the plasmon can be many eV wide, and another zero could have counted. Its energy hasn't been tested against measurement."], "values": {"unscreened_plasma_energy_of_free_electrons_eV": 5.56, "least_unscreened_plasma_energy_over_polarisations_eV": 4.82, "polarisation_of_plasmon_and_onset": "along c", "lowest_plasmon_eV": 9.32, "interband_onset_eV": null, "reflectance_percent": {"450 nm": 71, "550 nm": 73, "633 nm": 72, "650 nm": 72}, "permittivity_at_633_nm": {"ε1": -13, "ε2": 14}, "dip_in_reflectance": {"wavelength_nm": 580, "reflectance_percent": 70}, "interband_ε2": {"0.5 eV": 67, "0.75 eV": 41, "1 eV": 33, "1.25 eV": 28, "1.5 eV": 22, "2 eV": 14, "3 eV": 5.0, "5 eV": 5.1}, "plasmonic_quality_−ε1/ε2_at_633_nm": 0.93, "colour_CIELAB": {"L*": 88, "a*": -2, "b*": 1, "C*": 3}, "sunlight_absorbed_by_an_opaque_piece_percent": 26, "daylight_through_a_10_nm_film_percent": 29, "width_of_hyperbolic_range_eV": 0.0, "absorption_of_a_small_sphere_in_water_um2_per_um3": {"400 to 700 nm": 21, "700 to 1350 nm": 3.8}, "mean_interband_ε2_from_800_to_2500_nm": 36}, "structure": {"cell": {"a": 5.74, "c": 4.428}, "sites": [["Ba", "1a", 0, 0, 0], ["Ag", "2c", "1/3", "2/3", 0], ["Zn", "3g", 0.5, 0, 0.5]], "relaxed_in": "r²SCAN", "starting_structure": "a calculated one from the Alexandria database"}, "ground_state": {"method": "r²SCAN", "program": "dft", "energy_above_hull_meV_per_atom": 70, "magnetic_order": "none"}, "notes_on_the_results": {"notes": ["The free electrons' plasma energy is 5.56 eV (4.8 across c and 6.8 along c). The plasmon is given for light polarised along c, where the crystal conducts best. That polarisation's ε₁ first rises through zero at 4.09 eV, but with an ε₂ of 3.4 that is too damped to count as a plasmon. With such a loss a zero counts only if its width is under a fifth of its energy, and this one's width is 3.40 eV. The lowest zero that is sharp, or has little loss, is the plasmon at 9.32 eV.", "Up to 8 eV, the mean ε₂ of the transitions between bands has a local peak of 5.1 at 5.0 eV. For light polarised along c, the ε₂ of the transitions between bands is already over 1 at 0.3 eV, the lowest energy that is looked at, so no onset is given. A clear window, in which it stays under 1 just above the plasmon, is looked for only where the plasmon lies under 5 eV.", "At 633 nm, by axis, ε is −10 + 18i across c and −19 + 7.8i along c. Depending on the polarisation, it reflects 65% across c and 85% along c, a contrast of 20 points.", "Between 0.5 and 5 eV, a small sphere of it in water absorbs with its most prominent peak at 3.48 eV, where its cross-section for each volume is 108 μm² per μm³ and ε is −2.9 + 2.1i for the polarisation that absorbs most. The sphere's plasmon needs ε₁ near −3.5 and a small ε₂.", "From 4.10 eV to 4.58 eV, ε₁ is negative for one polarisation and positive for another. But to count as hyperbolic it has to be larger in size than ε₂ in both, and no such range is 0.05 eV wide. Within that stretch it comes nearest at 4.32 eV, where ε is −1.6 + 4.1i across c and 0.24 + 4.2i along c.", "The remaining notes are on the crystal's structure and ground state.", "Another structure of this formula, one from Alexandria in space group Cmcm, lies 36 meV per atom below the crystal."]}, "run_times": {"this_property": ["r²SCAN single point with independent-particle optics (6 atoms, 640 k-points, 86 bands, k·p interpolation between the k-points): 72 s on 4 vCPUs (Intel Xeon)."]}}